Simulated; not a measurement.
{"formula": "HfZr3O8", "space_group": "P1", "property": "surface energy and band edges", "of": {"face": "(1 0 0)", "terminations": ["2 O, with 2 Zr at 1.00 Å, 2 O at 2.00 Å and 2 O at 2.38 Å beneath it as cut", "2 O, with HfZr at 1.01 Å, 2 O at 1.99 Å and 2 O at 2.37 Å beneath it as cut"]}, "method": {"name": "r²SCAN on a slab", "program": "dft"}, "notes": ["The cut breaks 11.2 Zr–O (2.04 Å) and 3.7 Hf–O (2.03 Å) bonds per nm², for the two new faces together.", "The slab's two sides differ, so its energy and stress are their means, and any pair of numbers is in the order of the terminations.", "The slab is bare and stoichiometric. A learned potential (PET-OMat) chose its cut.", "The values leave out spin–orbit coupling.", "The remaining notes are on the crystal's structure and ground state.", "The gap in r²SCAN is typically 20 to 30% too narrow, by our tests."], "caution": "Some of these results are doubtful; see the notes after them.", "values": {"mean_surface_energy_J_per_m2": null, "ionisation_energy_eV": null, "electron_affinity_eV": null}, "structure": {"cell": {"a": 5.062, "b": 5.088, "c": 5.276, "alpha": 89.92, "beta": 89.98, "gamma": 89.85}, "sites": [["Hf", "1a", 0, 0, 0], ["Zr", "1a", 0.0015, 0.4996, 0.5627], ["Zr", "1a", 0.534, 0.9992, 0.501], ["Zr", "1a", 0.5339, 0.4999, 0.0624], ["O", "1a", 0.1996, 0.8585, 0.6688], ["O", "1a", 0.2, 0.3551, 0.8999], ["O", "1a", 0.3337, 0.8597, 0.1672], ["O", "1a", 0.3392, 0.361, 0.4006], ["O", "1a", 0.732, 0.7508, 0.8025], ["O", "1a", 0.7329, 0.2495, 0.7626], ["O", "1a", 0.8059, 0.7519, 0.3005], ["O", "1a", 0.807, 0.2502, 0.261]], "relaxed_in": "r²SCAN", "starting_structure": "an ordered model of a disordered alloy, made by putting other elements into a structure from the Materials Project or the Crystallography Open Database and relaxing it with the learned potential PET-OMat", "slab": {"atoms": 48, "thickness_A": 20.2, "surface_cell": {"a": 5.09, "b": 5.28, "gamma": 89.9}}}, "ground_state": {"method": "r²SCAN", "program": "dft", "energy_above_hull_meV_per_atom": 18, "magnetic_order": "none"}, "notes_on_the_results": {"notes": ["As cut, the slab has an electric field inside, from a polar cut or from charge that passes between its sides, and it wasn't relaxed. Another termination of this face needn't have one. Such a field tilts a slab's levels, and makes its energy depend on its thickness. So its figures are unreliable, and none is given as a value."], "on_the_method": {"known_error": "None applies, since it gives no value."}}, "run_times": {"this_property": ["The learned potential PET-OMat, first guess at the structure, which DFT may not use (12 atoms): 9 s on 4 vCPUs (AMD EPYC).", "The learned potential PET-OMat, screening and relaxations of candidate slabs, 5 runs (at most 128 atoms): from 73 s (1 face) to 3.6 min (12 faces) on 16 vCPUs, summing to 11 min.", "r²SCAN single point, 30 runs: from 9 s (24 atoms, 54 k-points) to 12 min (144 atoms, 40 k-points, cell with vacuum) on 16 vCPUs (AMD EPYC), summing to 69 min.", "r²SCAN single point, 5 runs (12 atoms): from 11 s (81 k-points) to 14 s (80 k-points) on 4 vCPUs (AMD EPYC), summing to 64 s.", "r²SCAN relaxation in a fixed cell, 4 runs (6 k-points, cell with vacuum): from 70 s (96 atoms, 6 steps) to 3.2 min (144 atoms, 6 steps) on 16 vCPUs (AMD EPYC), summing to 8.5 min.", "r²SCAN single point with band energies, 2 runs (144 atoms, 6 k-points, bands at 17 k-points, cell with vacuum): 3.5 to 4.7 min each on 16 vCPUs (AMD EPYC).", "r²SCAN single point with band energies, 2 runs (12 atoms, bands at 1 k-point): 8 s (36 k-points) and 10 s (48 k-points) on 4 vCPUs (AMD EPYC).", "HSE06 single point with band energies (12 atoms, 36 k-points, bands at 3 k-points): 55 s on 16 vCPUs (Intel Xeon).", "HSE06 single point, 2 runs (96 atoms, 2 k-points, cell with vacuum): 36 to 39 min each on 16 vCPUs (AMD EPYC).", "Together these used 46 vCPU-hours.", "These runs were for 9 cuts of its faces together."]}}